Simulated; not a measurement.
{"formula": "ScWN3", "space_group": "P2_1/m", "property": "point defect", "of": {"defect": "Nb on W's site"}, "method": {"name": "HSE06 supercell at one k-point, with the atoms held where r²SCAN left them after a search in PBEsol, and corrected for its size", "program": "VASP 6.6.1, with our DFT code for the band gap and the permittivities, and pydefect 0.10.1 for the correction"}, "notes": ["Charges from +3 to −1 were calculated, in a supercell of 80 atoms whose images lie 10.6 Å apart. There, at one mean-value k-point, away from Γ, VASP relaxed 16 defect structures with PBEsol, and then, with r²SCAN, the best at each charge that the defect held. A relaxation stops, often at its first step in the second functional, once it is predicted to gain under 4 meV more in the first or 8 meV in the second, and that gain is counted. One that runs out of steps may have up to 50 meV left. The size correction (after Kumagai and Oba) uses a static permittivity of 14 to 24 by axis.", "VASP then ran HSE06 on six of the defect's structures and on the perfect cell, with the atoms held. Those are the states that were stable in r²SCAN or might become so, with any other spin that lay lowest in PBEsol but that neither of the two could hold, and the hybrid hasn't tested any other charge. The valence-band top is the perfect cell's highest level, moved by r²SCAN's step from its k-point to the true top, and the gap of 2.6 eV is HSE06's by our DFT code. These values leave out spin–orbit coupling, which hardly changes the ground state's gap.", "Where Nb has a partly filled d or f shell, its levels are less sure, since its structures and spins come from semilocal functionals, and a hybrid too can misplace such a shell.", "This Nb has no valence electron left to give once the defect's charge is −1, so at +3 the further holes are on the host's atoms. Only the nearest neighbours are listed, so longer bonds may be left out.", "The remaining notes are on the crystal's structure and ground state.", "The gap in r²SCAN is typically 20 to 30% too narrow, by our tests."], "caution": "Some of these results are doubtful; see the notes after them.", "values": {"host_band_gap_eV": 2.58, "stable_charges": [3, -1], "transition_levels": [{"charges": "+3/-1", "above_valence_band_eV": 0.78, "below_conduction_band_eV": 1.81}]}, "structure": {"cell": {"a": 5.319, "b": 3.466, "c": 7.907, "beta": 107.91}, "sites": [["Sc", "2e", 0.0291, 0.25, 0.3276], ["W", "2e", 0.4823, 0.25, 0.8165], ["N", "2e", 0.2062, 0.25, 0.606], ["N", "2e", 0.6291, 0.25, 0.1129], ["N", "2e", 0.783, 0.25, 0.759]], "relaxed_in": "r²SCAN", "starting_structure": "a calculated one from the Open Quantum Materials Database"}, "ground_state": {"method": "r²SCAN", "program": "our DFT code", "energy_above_hull_meV_per_atom": 4, "magnetic_order": "none"}, "notes_on_the_results": {"notes": ["As the Fermi level rises through the gap, the defect's charge goes from +3 to −1. (+3/−1) lies 0.78 eV above the valence-band top and 1.81 eV below the conduction-band bottom. It takes more than one electron at once (negative U), and there the charge +2 lies 0.17 eV higher, +1 lies 0.93 eV higher and 0 lies 0.38 eV higher.", "Counting from the valence-band top, the study from r²SCAN's energies, in the same gap, has (+3/−1) at 0.70 eV.", "At a charge of −1, it has 5 N at 1.86 to 2.24 Å, where W had 5 N at 1.79 to 2.23 Å. At a charge of +3, it has 5 N at 1.92 to 2.18 Å, where W had 5 N at 1.79 to 2.23 Å, and lies 0.3 Å off the site, and 2 N atoms have moved 1.0 to 1.1 Å off their sites, and two N have formed a bond of 1.25 Å.", "At a charge of +3, HSE06 leaves a force of 1.7 eV/Å, net of any in the perfect cell, on an atom, so that state might gain up to some tenths of an eV by relaxing.", "HSE06 often makes so wide a gap too narrow, by a few tenths of an eV or, in the widest, by over 2 eV, so levels may lie further from one edge or both than is given, and one just inside the true gap may be missed."], "on_the_method": {"known_error": "Only two deep acceptors' levels were checked, which were 0.06 and 0.13 eV deeper than measured."}}, "run_times": {"this_property": ["Our DFT code, r²SCAN single point (10 atoms, 72 k-points): 7 s on 4 vCPUs (AMD EPYC).", "Our DFT code, HSE06 single point with band energies (10 atoms, 72 k-points, bands at 4 k-points): 72 s on 16 vCPUs (AMD EPYC).", "Our DFT code, r²SCAN single point with band energies (10 atoms, 150 k-points, bands at 4 k-points): 8 s on 4 vCPUs (AMD EPYC).", "Our DFT code, r²SCAN DFPT Γ-point phonons, permittivity and Born charges with their ground state (10 atoms, 120 k-points, further k-points of its own for the field's response): 31 s on 16 vCPUs (AMD EPYC).", "pydefect, finite-size charge corrections, 28 runs: 2 to 4 s each on 4 vCPUs, summing to 79 s.", "Its runs, timed or not, include those on the perfect crystal, and the semilocal search for the defect's structures."]}}